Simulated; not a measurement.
{"series": "Guests put into the same voids of amorphous Ti₃₈B₂₅N₃₇, in which only the guest changes", "guest": "Ti", "host": "amorphous Ti₃₈B₂₅N₃₇", "what": "One extra Ti atom, put in turn into each cell's roomiest void and the roomiest that lies 4.5 Å or more from that, and the lowest way that was found out of the place in which it comes to rest. That can be the site of a host atom, which it has pushed away. These are single hops, often uphill or with neighbours moving too, and not a path across the film.", "method": "Plane-wave PAW DFT in our DFT code, in neutral cells at the host's own lattice, with a Gaussian smearing of 0.1 eV and no vibrational terms. r²SCAN relaxed the atoms to about 0.025 eV/Å, and ran climbing-image elastic bands to 0.06, at the one k-point (¼, ¼, ¼) and without the program's default test that a top has only one unstable direction. Its energies are single points with a search for lower electronic states, on a shifted 2×2×2 mesh, with a smooth cutoff centred on 510 eV, and are extrapolated to no smearing. PBEsol and RPBE have the same structures, scaled to the host's volume in that functional, with no relaxation or search of their own, so a very low barrier can come out negative. They start from r²SCAN's state, or for a foreign guest from V to Ni afresh, with a moment on it.", "search": "The learned potential PET-MAD-S 1.6 let the guest fall, up to six times, to any lower state that it found within 2 Å or behind a barrier under 0.3 eV. It then pulled it in up to 16 directions until it rested in a well 2 Å or more away, and relaxed up to six of those paths. r²SCAN ran up to four of the lowest. From r²SCAN's start, another learned potential then made bands to up to 32 points around the guest, and r²SCAN ran up to three of the lowest. Where r²SCAN met a lower start, both searches proposed again from there, for up to six rounds in all. r²SCAN's lowest band from the last start that moves the guest 1.8 Å or more is given, with any that ends in a well preferred. In 1 of the voids a like guest's result pointed to a much lower path or site, so its path, or its whole structure with this guest in its place, was tried too, with more rounds from any lower start. ", "definitions": "The solution energy is the cell's with the guest, less the host's and that of an atom of the guest's element. Where the host relaxed to a lower state once the guest was taken out, that state is the reference (host_settled_by_eV). The barrier is the path's top over its start, and the top over the element is the sum of those two. Any settling of the glass along the path counts in its top and end. An element's reference is its crystal, relaxed in each functional: hexagonal close-packed Ti. A rate is (kT/h) exp(−barrier/kT), with that prefactor assumed, for a guest that is already at the start. It ignores the hop back, and so is no rate of diffusion. Neighbours lie within 0.45 Å of the sum of the two covalent radii. Charges and volumes are Bader's, and are null where the program warned of unstable basins at or beside the guest, and for Be, whose charges proved erratic. Moments are Hirshfeld's, and in a host that is otherwise no magnet a small one on the cell alone may be an artefact. atoms_near lists those within 3.6 Å of the guest, by their x, y and z from it in Å. band is at the one k-point, and gives each image's distance of the guest from its start in Å, and its energy in eV. Of the other bands, an unfinished one was usually stopped as too high, so its top is no saddle, and one to no well ends under 0.05 eV below its top. band's_warnings are the program's own codes. estimated_change_at_a_relaxed_volume_eV comes from the pressures and the bulk modulus, and isn't included in any value.", "lab_check": "This missed its check. It rests on three loose measurements of Cu's activation energy, with a mark of 25% on average. The last probably includes the energy of solution, and our mean top over the element is 58% under it. We found no value that we could use for amorphous Ta–N, Ta–Si–N, Ti–Si–N, W–N or a carbide. In 32 scored cases in metallic glasses the same barrier was on average 53% off, and too low in all. So these single hops' barriers and rates shouldn't be taken for those of long-range diffusion. No solution energy was checked.", "known_errors": "Sites differ, so in nitrides and carbides a case's mean solution energy has a standard error of about 0.24 eV (34% of its typical size), and its mean barrier one of 0.23 eV (18%). In other hosts those are 0.16 eV (26%) and 0.18 eV (16%). A missed path leaves a barrier too high, and a missed site leaves a solution energy too high and usually its barrier too low. A settling of the glass that no run exposed counts as binding, and leaves a solution energy too low. The later rounds of the search lowered the first round's top by over 0.1 eV in 161 of 791 voids. In 5% of hops the motion across the top is chiefly the host's, so the barrier of the guest's own step may differ. In 15 cases, a search twice as hard from another seed moved 90 solution energies by a mean of 0.24 eV (31% of their mean size): 22 down and 14 up by over 0.1 eV, and at worst by 2.0. It moved 88 barriers by a mean of 0.29 eV (22% of their mean size): 22 down and 24 up by over 0.1 eV, and at worst by 2.5. It moved those 15 cases' mean barriers by a mean of 0.16 eV (12% of their mean size). Going from the one k-point to the mesh moved 1309 barriers of voids and vacancies by a mean of 0.05 eV (5% of their mean size), and a 3×3×3 mesh then moved 16 voids' barriers by a mean of 0.02 eV (1% of their mean size). VASP's r²SCAN, on the same structures, differed from 23 barriers by a mean of 0.005 eV (0.5% of their mean size). The test of a top's order left 13 voids' barriers unchanged, 12 of them in metallic glasses. Three more, in trial cells of nitrides, gave no comparison, as the repeat found a lower start. No larger cell was tried.", "the_host": {"cells": "3 periodic cells with no surface, chosen from four or five for a low energy and no strong Bragg peak, though so small a cell can be partly ordered or demixed. Learned potentials quenched them from the melt (NEP89, under 1 GPa, at about 7 and 8 K/ps; PET-MAD-S 1.6 at about 300 K/ps), with springs to keep hot anions from pairing. The learned PET-MAD-S 1.6 annealed each briefly and kept whichever of 400 or more local disturbances, swaps of unlike atoms among them, lowered it, and r²SCAN relaxed it to about zero stress. Such a glass can still settle further, and a deposited film can be more porous, less pure or crystalline.", "atoms_in_a_cell": {"B": 30, "N": 45, "Ti": 45}, "in_r²SCAN_without_spin": {"density_g_cm3": 4.27, "one_cell's_rough_bulk_modulus_GPa": 180, "states_at_the_Fermi_level_per_eV_and_atom": 0.31, "mean_Bader_charges_e": {"B": 0.27, "N": -1.88, "Ti": 1.7}}}, "over_the_voids": {"solution_energy_eV": {"count": 6, "mean": {"r²SCAN": -1.65, "PBEsol": -2.07, "RPBE": -1.41}, "r²SCAN's_range": [-2.84, -0.39], "r²SCAN's_standard_error": 0.35, "methods'_agreement_beyond_0.05_eV": {"on_each_member's_sign": {"agree": 6, "disagree": 0}, "on_each_pair's_order": {"agree": 14, "disagree": 0, "too_close_to_tell": 1}}}, "barrier_eV": {"count": 6, "mean": {"r²SCAN": 2.01, "PBEsol": 2.03, "RPBE": 1.88}, "r²SCAN's_range": [3.47], "r²SCAN's_standard_error": 0.37, "methods'_agreement_beyond_0.05_eV": {"on_each_member's_sign": {"agree": 6, "disagree": 0}, "on_each_pair's_order": {"agree": 13, "disagree": 0, "too_close_to_tell": 2}}}, "top_over_the_element_eV": {"count": 6, "mean": {"r²SCAN": 0.36, "PBEsol": -0.05, "RPBE": 0.47}, "r²SCAN's_range": [0.83], "r²SCAN's_standard_error": 0.17, "methods'_agreement_beyond_0.05_eV": {"on_each_member's_sign": {"agree": 3, "disagree": 2, "too_close_to_tell": 1}, "on_each_pair's_order": {"agree": 13, "disagree": 1, "too_close_to_tell": 1}}}}, "voids": [{"cell": 1, "solution_energy_eV": {"r²SCAN": -1.29, "PBEsol": -1.84, "RPBE": -1.07}, "barrier_eV": {"r²SCAN": 1.93, "PBEsol": 1.98, "RPBE": 1.91}, "top_over_the_element_eV": {"r²SCAN": 0.64, "PBEsol": 0.14, "RPBE": 0.84}, "end_over_start_eV": {"r²SCAN": 1.44, "PBEsol": 1.45, "RPBE": 1.36}, "log10_of_the_hop's_rate_per_s": {"100 °C": {"r²SCAN": -13.1, "PBEsol": -13.8, "RPBE": -12.9, "spread": 0.9}, "400 °C": {"r²SCAN": -1.3, "PBEsol": -1.7, "RPBE": -1.2, "spread": 0.5}}, "in_r²SCAN": {"start's_distance_from_the_void_Å": 0.9, "at_the_start": {"neighbours": {"B": {"count": 2, "shortest_Å": 2.2, "mean_Å": 2.3}, "N": {"count": 4, "shortest_Å": 2.01, "mean_Å": 2.12}, "Ti": {"count": 10, "shortest_Å": 2.66, "mean_Å": 3.1}}, "charge_e": 1.51, "volume_Å³": 9.9, "moment_μB": 0.0}, "host_atoms_displaced_over_1_Å_at_the_start": {}, "rise_in_the_cell's_pressure_on_insertion_GPa": 0.41, "estimated_change_at_a_relaxed_volume_eV": {"solution_energy": 0.0, "barrier": 0.0}, "at_the_top": {"neighbours": {"B": {"count": 1, "shortest_Å": 2.57, "mean_Å": 2.57}, "N": {"count": 5, "shortest_Å": 2.07, "mean_Å": 2.24}, "Ti": {"count": 8, "shortest_Å": 2.51, "mean_Å": 2.94}}, "charge_e": 1.41, "volume_Å³": 10.6, "moment_μB": 0.0, "cell's_moment_μB": 0.4}, "moving_most_across_the_top": "B, 2.6 Å from the guest", "at_the_end": {"neighbours": {"B": {"count": 3, "shortest_Å": 2.24, "mean_Å": 2.63}, "N": {"count": 4, "shortest_Å": 1.9, "mean_Å": 2.11}, "Ti": {"count": 7, "shortest_Å": 2.55, "mean_Å": 3.0}}, "charge_e": 1.59, "volume_Å³": 9.2, "moment_μB": 0.0, "cell's_moment_μB": 0.6}, "jump_Å": 3.15, "neighbours_left_behind": 11, "other_atoms_that_moved_over_1_Å": ["Ti 2.0"], "band": [[0.0, 0.0], [0.3, 0.36], [0.9, 1.16], [1.4, 1.81], [1.7, 1.99], [1.8, 1.97], [1.9, 1.69], [1.9, 1.43], [2.4, 1.56], [2.8, 1.65], [3.1, 1.51]], "band's_warnings": ["neb_end_point"], "other_bands'_tops_eV": ["2.17", "2.17 (unfinished)", "2.46 (unfinished)", "2.53 (unfinished)", "2.73 (unfinished)"], "moved_with_spin": false, "rise_in_the_cell's_pressure_from_start_to_top_GPa": 0.11}}, {"cell": 1, "barrier_eV": {"PBEsol": 1.13, "RPBE": 1.1}, "end_over_start_eV": {"PBEsol": 0.71, "RPBE": 0.68}, "log10_of_the_hop's_rate_per_s": {"100 °C": {"r²SCAN": -1.1, "PBEsol": -2.4, "RPBE": -1.9, "spread": 1.3}, "400 °C": {"r²SCAN": 5.4, "PBEsol": 4.7, "RPBE": 4.9, "spread": 0.7}}, "in_r²SCAN": {"start's_distance_from_the_void_Å": 0.3, "at_the_start": {"neighbours": {"B": {"count": 3, "shortest_Å": 2.31, "mean_Å": 2.39}, "N": {"count": 4, "shortest_Å": 2.03, "mean_Å": 2.14}, "Ti": {"count": 8, "shortest_Å": 2.8, "mean_Å": 3.0}}, "charge_e": 1.65, "volume_Å³": 8.7, "moment_μB": 0.0}, "host_atoms_displaced_over_1_Å_at_the_start": {"N": 1}, "rise_in_the_cell's_pressure_on_insertion_GPa": 0.55, "estimated_change_at_a_relaxed_volume_eV": {"solution_energy": -0.01, "barrier": 0.01}, "at_the_top": {"neighbours": {"B": {"count": 3, "shortest_Å": 2.54, "mean_Å": 2.59}, "N": {"count": 5, "shortest_Å": 1.97, "mean_Å": 2.31}, "Ti": {"count": 4, "shortest_Å": 2.52, "mean_Å": 2.77}}, "charge_e": 1.5, "volume_Å³": 10.5, "moment_μB": 0.0, "cell's_moment_μB": 0.3}, "moving_most_across_the_top": "the guest", "at_the_end": {"neighbours": {"B": {"count": 3, "shortest_Å": 2.23, "mean_Å": 2.39}, "N": {"count": 4, "shortest_Å": 1.97, "mean_Å": 2.09}, "Ti": {"count": 6, "shortest_Å": 2.62, "mean_Å": 3.02}}, "charge_e": 1.42, "volume_Å³": 11.2, "moment_μB": 0.0}, "jump_Å": 2.19, "neighbours_left_behind": 9, "other_atoms_that_moved_over_1_Å": ["N 1.3"], "band": [[0.0, 0.0], [0.2, 0.15], [0.5, 0.41], [0.9, 0.74], [1.4, 1.05], [1.9, 0.71], [2.2, 0.61]], "other_bands'_tops_eV": ["1.05", "1.05", "1.07", "2.48 (unfinished)"], "moved_with_spin": false, "rise_in_the_cell's_pressure_from_start_to_top_GPa": -0.3}}, {"cell": 2, "solution_energy_eV": {"r²SCAN": -0.39, "PBEsol": -0.8, "RPBE": -0.25}, "barrier_eV": {"r²SCAN": 1.22, "PBEsol": 1.34, "RPBE": 1.06}, "top_over_the_element_eV": {"r²SCAN": 0.83, "PBEsol": 0.54, "RPBE": 0.81}, "end_over_start_eV": {"r²SCAN": -0.49, "PBEsol": -0.36, "RPBE": -0.45}, "log10_of_the_hop's_rate_per_s": {"100 °C": {"r²SCAN": -3.6, "PBEsol": -5.2, "RPBE": -1.4, "spread": 3.8}, "400 °C": {"r²SCAN": 4.0, "PBEsol": 3.1, "RPBE": 5.2, "spread": 2.1}}, "in_r²SCAN": {"start's_distance_from_the_void_Å": 0.3, "at_the_start": {"neighbours": {"B": {"count": 1, "shortest_Å": 2.75, "mean_Å": 2.75}, "N": {"count": 6, "shortest_Å": 2.09, "mean_Å": 2.27}, "Ti": {"count": 10, "shortest_Å": 2.62, "mean_Å": 3.04}}, "charge_e": 1.5, "volume_Å³": 9.8, "moment_μB": 0.0}, "host_atoms_displaced_over_1_Å_at_the_start": {}, "rise_in_the_cell's_pressure_on_insertion_GPa": 1.73, "estimated_change_at_a_relaxed_volume_eV": {"solution_energy": -0.06, "barrier": -0.06}, "at_the_top": {"neighbours": {"N": {"count": 5, "shortest_Å": 1.94, "mean_Å": 2.13}, "Ti": {"count": 8, "shortest_Å": 2.47, "mean_Å": 3.01}}, "charge_e": 1.68, "volume_Å³": 9.3, "moment_μB": 0.0}, "moving_most_across_the_top": "the guest", "at_the_end": {"neighbours": {"B": {"count": 1, "shortest_Å": 2.53, "mean_Å": 2.53}, "N": {"count": 6, "shortest_Å": 1.97, "mean_Å": 2.13}, "Ti": {"count": 7, "shortest_Å": 2.47, "mean_Å": 2.89}}, "charge_e": 1.76, "volume_Å³": 8.1, "moment_μB": 0.0}, "jump_Å": 2.38, "neighbours_left_behind": 10, "other_atoms_that_moved_over_1_Å": ["Ti 2.0"], "band": [[0.0, 0.0], [0.1, 0.26], [0.2, 0.54], [0.3, 0.31], [0.3, 0.43], [0.5, 0.64], [1.1, 1.15], [1.7, 0.84], [2.0, 0.3], [2.3, -0.33], [2.4, -0.53]], "other_bands'_tops_eV": ["1.15", "1.34", "2.16 (unfinished)", "2.33 (unfinished)"], "moved_with_spin": false, "rise_in_the_cell's_pressure_from_start_to_top_GPa": 0.7}}, {"cell": 2, "solution_energy_eV": {"r²SCAN": -1.88, "PBEsol": -2.28, "RPBE": -1.65}, "barrier_eV": {"r²SCAN": 1.9, "PBEsol": 1.92, "RPBE": 1.81}, "top_over_the_element_eV": {"r²SCAN": 0.01, "PBEsol": -0.36, "RPBE": 0.16}, "end_over_start_eV": {"r²SCAN": 0.56, "PBEsol": 0.62, "RPBE": 0.54}, "log10_of_the_hop's_rate_per_s": {"100 °C": {"r²SCAN": -12.7, "PBEsol": -13.0, "RPBE": -11.6, "spread": 1.4}, "400 °C": {"r²SCAN": -1.1, "PBEsol": -1.2, "RPBE": -0.4, "spread": 0.8}}, "in_r²SCAN": {"start's_distance_from_the_void_Å": 0.2, "at_the_start": {"neighbours": {"B": {"count": 2, "shortest_Å": 2.25, "mean_Å": 2.39}, "N": {"count": 5, "shortest_Å": 2.06, "mean_Å": 2.16}, "Ti": {"count": 7, "shortest_Å": 2.55, "mean_Å": 2.97}}, "charge_e": 1.59, "volume_Å³": 8.9, "moment_μB": 0.0}, "host_atoms_displaced_over_1_Å_at_the_start": {}, "rise_in_the_cell's_pressure_on_insertion_GPa": 0.99, "estimated_change_at_a_relaxed_volume_eV": {"solution_energy": -0.02, "barrier": -0.02}, "at_the_top": {"neighbours": {"B": {"count": 3, "shortest_Å": 2.25, "mean_Å": 2.47}, "N": {"count": 4, "shortest_Å": 1.91, "mean_Å": 2.32}, "Ti": {"count": 7, "shortest_Å": 2.71, "mean_Å": 3.03}}, "charge_e": 1.66, "volume_Å³": 9.7, "moment_μB": 0.0}, "moving_most_across_the_top": "the guest", "at_the_end": {"neighbours": {"B": {"count": 4, "shortest_Å": 2.23, "mean_Å": 2.5}, "N": {"count": 3, "shortest_Å": 2.04, "mean_Å": 2.09}, "Ti": {"count": 7, "shortest_Å": 2.76, "mean_Å": 3.04}}, "charge_e": 1.63, "volume_Å³": 9.4, "moment_μB": 0.0}, "jump_Å": 2.8, "neighbours_left_behind": 9, "other_atoms_that_moved_over_1_Å": ["Ti 2.6"], "band": [[0.0, 0.0], [0.1, 0.73], [0.2, 1.6], [0.3, 1.41], [0.5, 1.31], [0.5, 1.4], [0.7, 1.43], [1.0, 1.6], [1.5, 1.8], [2.2, 1.29], [2.8, 0.49]], "other_bands'_tops_eV": ["3.40", "3.44", "3.97 (unfinished)", "4.08 (unfinished)", "4.58 (unfinished)", "4.63 (unfinished)"], "moved_with_spin": false, "rise_in_the_cell's_pressure_from_start_to_top_GPa": 0.33}}, {"cell": 3, "solution_energy_eV": {"r²SCAN": -2.84, "PBEsol": -3.09, "RPBE": -2.56}, "barrier_eV": {"r²SCAN": 3.47, "PBEsol": 3.4, "RPBE": 3.24}, "top_over_the_element_eV": {"r²SCAN": 0.63, "RPBE": 0.68}, "end_over_start_eV": {"r²SCAN": 3.22, "PBEsol": 2.96, "RPBE": 3.0}, "log10_of_the_hop's_rate_per_s": {"100 °C": {"r²SCAN": -34.0, "PBEsol": -33.0, "RPBE": -30.9, "spread": 3.1}, "400 °C": {"r²SCAN": -12.8, "PBEsol": -12.3, "RPBE": -11.1, "spread": 1.7}}, "in_r²SCAN": {"start's_distance_from_the_void_Å": 0.1, "at_the_start": {"neighbours": {"B": {"count": 4, "shortest_Å": 2.26, "mean_Å": 2.32}, "N": {"count": 4, "shortest_Å": 1.94, "mean_Å": 2.04}, "Ti": {"count": 7, "shortest_Å": 2.81, "mean_Å": 2.9}}, "charge_e": 1.69, "volume_Å³": 7.9, "moment_μB": 0.0}, "host_atoms_displaced_over_1_Å_at_the_start": {}, "rise_in_the_cell's_pressure_on_insertion_GPa": 1.54, "estimated_change_at_a_relaxed_volume_eV": {"solution_energy": -0.05, "barrier": -0.03}, "at_the_top": {"neighbours": {"B": {"count": 2, "shortest_Å": 2.17, "mean_Å": 2.36}, "N": {"count": 5, "shortest_Å": 1.97, "mean_Å": 2.2}, "Ti": {"count": 6, "shortest_Å": 2.57, "mean_Å": 2.8}}, "charge_e": 1.6, "volume_Å³": 8.7, "moment_μB": 0.0, "atoms_near": "N -1.47 -1.24 0.42; N 0.76 1.78 -0.39; N 0.05 -0.50 -2.09; N -0.41 0.67 2.01; B -0.40 -2.14 -0.08; B 0.26 -1.89 -1.68; Ti 2.36 0.93 0.41; Ti -1.96 -0.79 -1.49; N 2.53 -0.97 0.33; Ti -0.65 -1.44 2.28; Ti 0.27 1.45 -2.37; Ti -0.03 2.50 1.29; N -1.70 2.34 0.10; B -2.27 1.56 -1.01; Ti 1.68 -2.83 0.06; B 3.00 -0.84 -1.09; B -1.48 0.57 2.98; N 2.25 1.45 2.25; B -0.35 -3.45 0.94"}, "moving_most_across_the_top": "the guest", "at_the_end": {"neighbours": {"B": {"count": 3, "shortest_Å": 2.18, "mean_Å": 2.49}, "N": {"count": 5, "shortest_Å": 1.97, "mean_Å": 2.09}, "Ti": {"count": 7, "shortest_Å": 2.61, "mean_Å": 2.91}}, "charge_e": 1.7, "volume_Å³": 8.2, "moment_μB": 0.0}, "jump_Å": 2.9, "neighbours_left_behind": 10, "other_atoms_that_moved_over_1_Å": [], "band": [[0.0, 0.0], [0.1, 0.1], [0.4, 0.91], [0.9, 1.89], [1.4, 2.0], [1.6, 2.18], [1.8, 2.5], [2.2, 3.24], [2.5, 3.5], [2.9, 3.25], [2.9, 3.2]], "other_bands'_tops_eV": ["3.50", "4.81 (unfinished)", "4.83 (unfinished)"], "moved_with_spin": false, "rise_in_the_cell's_pressure_from_start_to_top_GPa": 0.34}}, {"cell": 3, "took_the_site_of_a_host_atom": "N", "doubts": ["Some of these results are doubtful; see the notes after them."], "solution_energy_eV": {"PBEsol": -2.59, "RPBE": -1.82}, "end_over_start_eV": {"PBEsol": 1.37, "RPBE": 1.15}, "log10_of_the_hop's_rate_per_s": {"100 °C": {"r²SCAN": -21.2, "PBEsol": -19.3, "RPBE": -16.7, "spread": 4.5}, "400 °C": {"r²SCAN": -5.7, "PBEsol": -4.7, "RPBE": -3.2, "spread": 2.5}}, "host_settled_by_eV": {"r²SCAN": 0.51}, "in_r²SCAN": {"start's_distance_from_the_void_Å": 3.0, "at_the_start": {"neighbours": {"B": {"count": 3, "shortest_Å": 2.36, "mean_Å": 2.49}, "N": {"count": 4, "shortest_Å": 1.99, "mean_Å": 2.2}, "Ti": {"count": 6, "shortest_Å": 2.72, "mean_Å": 2.98}}, "charge_e": 1.52, "volume_Å³": 9.9, "moment_μB": 0.0, "atoms_near": "N -1.00 -0.96 -1.43; N 0.19 0.38 2.16; N -2.20 0.48 0.52; N 2.26 0.41 0.26; B 0.42 -1.08 -2.05; B -0.07 2.05 -1.30; B 0.28 1.88 1.89; Ti 2.00 0.67 -1.72; Ti -1.55 -0.81 2.15; Ti 2.05 -0.77 1.87; N 1.59 -2.24 0.90; Ti -1.63 2.42 0.44; B 2.31 1.87 0.35; Ti -2.37 0.59 -1.76; B -2.99 -0.70 0.38; N 0.85 -0.08 -3.13; N 1.59 2.51 1.44; N -0.72 -3.36 0.14; Ti 1.20 -3.21 -0.84; N -0.17 3.44 -0.76; B 0.21 -0.17 3.58"}, "host_atoms_displaced_over_1_Å_at_the_start": {"B": 2, "N": 2, "Ti": 2}, "rise_in_the_cell's_pressure_on_insertion_GPa": 0.25, "estimated_change_at_a_relaxed_volume_eV": {"solution_energy": 0.01, "barrier": 0.0}, "at_the_top": {"neighbours": {"B": {"count": 3, "shortest_Å": 2.38, "mean_Å": 2.55}, "N": {"count": 6, "shortest_Å": 2.05, "mean_Å": 2.25}, "Ti": {"count": 9, "shortest_Å": 2.43, "mean_Å": 3.17}}, "charge_e": 1.64, "volume_Å³": 8.7, "moment_μB": 0.5, "cell's_moment_μB": 0.6, "moment's_size_in_each_method_μB": {"r²SCAN": 0.5, "PBEsol": 0.0, "RPBE": 0.0}}, "moving_most_across_the_top": "the guest", "at_the_end": {"neighbours": {"B": {"count": 2, "shortest_Å": 2.35, "mean_Å": 2.39}, "N": {"count": 5, "shortest_Å": 2.0, "mean_Å": 2.04}, "Ti": {"count": 6, "shortest_Å": 2.6, "mean_Å": 2.79}}, "charge_e": 1.6, "volume_Å³": 8.6, "moment_μB": 0.0}, "jump_Å": 3.59, "neighbours_left_behind": 11, "other_atoms_that_moved_over_1_Å": ["B 1.4"], "band": [[0.0, 0.0], [0.2, 0.62], [0.2, 0.72], [0.7, 0.78], [1.1, 0.72], [1.5, 1.19], [1.8, 1.77], [2.0, 1.94], [2.5, 1.85], [3.0, 2.49], [3.6, 1.44]], "other_bands'_tops_eV": ["3.34", "3.39", "2.94 (unfinished)", "3.34 (unfinished)", "3.62 (unfinished)"], "moved_with_spin": false, "rise_in_the_cell's_pressure_from_start_to_top_GPa": 0.89}, "notes_on_the_results": {"doubts": ["The host settled by 0.5 eV around this guest, so its cell is no longer quite the one that other guests met."]}}], "run_times": ["a search for paths on the learned potential PET-MAD-S 1.6 (121 atoms): 6,758 s on 16 vCPUs (AMD EPYC).", "r²SCAN relaxations and elastic bands in our DFT code, for a guest in a void, 16 runs (121 atoms): 25 to 104 s each on one H100.", "searches for saddles and their ends with a learned potential, and not DFT, 7 runs (121 atoms): 73 to 158 s each on one shared H100.", "searches for lower electronic states, and single points in r²SCAN, PBEsol and RPBE, in our DFT code, 8 runs (120 to 121 atoms): 30 to 111 s each on one H100.", "a search for paths on the learned potential PET-MAD-S 1.6, 2 runs (121 atoms): 2,215 to 3,497 s each on 4 vCPUs (AMD EPYC).", "r²SCAN relaxation of an element's crystal in our DFT code (2 atoms): 12 s on 8 vCPUs (AMD EPYC).", "PBEsol relaxation of an element's crystal in our DFT code (2 atoms): 8 s on 8 vCPUs (AMD EPYC).", "RPBE relaxation of an element's crystal in our DFT code (2 atoms): 8 s on 8 vCPUs (AMD EPYC).", "searches for lower electronic states, and single points in r²SCAN, PBEsol and RPBE, in our DFT code, 2 runs (120 atoms): 26 to 29 s each on one H200."]}